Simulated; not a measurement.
{"title": "GeCl₂(g) → GeCl₂*, at two neighbouring atoms of a step's edge (bare Si and bare Si) on otherwise H-covered Si(001)-2×1 with unrebonded SB steps", "sort": "addition to dangling bonds", "process": "epitaxy on Si from the vapour, or its doping, pretreatment or contamination", "equation": "GeCl₂(g) → GeCl₂*", "surface": "H-covered Si(001)-2×1 with unrebonded SB steps: a strip of the top layer, three dimers long, that repeats every eight surface spacings. The steps cross its dimer rows, and each atom of their edges keeps a dangling bond. Each dangling bond bears H, except at the reacting site. The site is two neighbouring atoms of a step's edge (Si and Si), which are bare. What it costs to uncover a site isn't counted. In the equation, * marks a group on the surface.", "molecules": ["dichlorogermylene"], "series": [{"series": "addition to dangling bonds, as the face changes (reaction: GeCl₂(g) → GeCl₂*; crystal: Si; cover of the other sites: H)", "what_changes": "the face", "here": "(001)-2×1 with unrebonded SB steps, at two neighbouring atoms of a step's edge (bare Si and bare Si)"}, {"series": "addition to dangling bonds, as the reaction changes (crystal: Si; face: (001)-2×1 with unrebonded SB steps; cover of the other sites: H; at two neighbouring atoms of a step's edge (bare Si and bare Si))", "what_changes": "the reaction", "here": "GeCl₂(g) → GeCl₂*"}], "method": {"slab": "The slab has 7 atomic layers, and was built at the bulk's r²SCAN+rVV10 lattice constants. Its lowest two layers are held, as is the underside's ending of H. The top's reconstruction and cover were chosen, and weren't tested against others. For this record DFT relaxed all but the 128 held atoms of the slab's 302 (Si₂₀₄H₉₈), in a periodic cell of 15.37 by 30.75 Å at 90° (4.73 nm²) that is 25 Å high.", "dft": "Plane-wave PAW DFT in our DFT code, with a cutoff of 510 eV (around which the plane waves fade out), the single k-point (0.25, 0.25), Gaussian smearing of 0.02 eV and a dipole correction. Each gas is one molecule in a box, at the same cutoff. Structures were converged on r²SCAN+rVV10's own forces, to 0.03 eV/Å unless a doubt says otherwise, by our optimiser, in which a learned potential only chooses the next point. Each energy is then a single point with a search for lower electronic states, magnetic ones included. The values in HSE06-D3(BJ), rev-vdW-DF2 and RPBE are such single points on r²SCAN+rVV10's structures, and not those methods' own minima or saddles. RPBE has no dispersion term, so can put a state that dispersion binds, as it does a large adsorbed molecule, far too high.", "search": "Paths were searched with the potential PET-MAD (PET-MAD-S 1.6, learned from r²SCAN without spin), with D3(BJ) added. From 1 choice of reacting atoms it relaxed 95 poses with the bonds half made, tried to climb from 3 of them to saddles, and drove the bonds from 10 other starts, and found 12 paths, repeats included. DFT puts this surface lowest with parallel spins on its two bare atoms, but the potential knows no spin and searched on the closed shell's structure, so a radical's route could have been missed. One of the lowest paths was then tried in DFT. A lower path, or another reaction altogether, may exist. Any barrier between the gas and the path's start wasn't searched for in DFT.", "zero_point_terms": "They are harmonic, from the vibrations of 12 atoms at and around the reacting bonds, with all the others held. Each is for r²SCAN+rVV10's own states, and needn't suit a method whose value is between others.", "warnings": "The optimiser's points go through the program's interface for dynamics, which can warn of a trajectory's energy whenever the search jumps to an unrelated structure. A real change of electronic state at a given structure shows against its single point, and is then listed as a doubt."}, "known_errors": ["This sort of step missed our check against measurements. Against the measured activation energy of acetylene's sticking on Si(001), with zero-point terms added and the lowest of our mechanisms, r²SCAN+rVV10 was 0.50 eV too low (311% of its size). On the same structures the error was 0.48 eV (302%) in HSE06-D3(BJ), 0.41 eV (255%) in rev-vdW-DF2, 0.01 eV (6%) in RPBE. An apparent activation energy of sticking is only a rough measure of the saddle's energy from the gas.", "In 94 random steps of this kind, a second search with two to four times the tries found a path more than 0.1 eV lower, or one with no barrier, in 6, where barriers averaged 1.0 eV. Six slower ones hadn't ended, and neither search can find a mechanism that wasn't among its routes.", "On our structures, mostly of non-metals, VASP's single points repeated 133 of r²SCAN+rVV10's barriers to 0.008 eV on average (1% of their mean size), and 159 reaction energies to 0.012 eV (1%). A finer k-mesh moved such values by under 0.01 eV on average (under 1%), and by 0.17 eV at most.", "Energies are electronic ones, extrapolated to no smearing, with no zero-point, thermal or entropy terms and no spin–orbit coupling. They hold for this slab and coverage, and the slab's size wasn't varied for this case."], "doubts": ["Some of these results are doubtful; see the notes after them."], "reacting_bonds": {"site_and_mechanism": "the Ge atom bridges the two sites", "bonds_to_form": ["Ge303–Si27", "Ge303–Si28"]}, "outcome": "No barrier was found along this path. DFT followed it downhill to the reacted state. It starts 0.29 eV below the reactants apart, with the gas's nearest atom 3.5 Å from one of the surface's. The gas can also stay whole, as the adsorbed complex, and the barrier from that is unknown.", "values": [{"quantity": "barrier from the path's start to its end", "definition": "No saddle was found, in r²SCAN+rVV10. The other methods didn't test that.", "eV": {"r²SCAN+rVV10": 0.0}}, {"quantity": "adsorption energy, with a bond of the step's already formed", "definition": "The energy of the adsorbed complex less that of the reactants apart. In that state Si28–Ge303 formed already, so the step has begun. Only places near the reacting sites were searched.", "eV": {"r²SCAN+rVV10": -1.35, "HSE06-D3(BJ)": -1.51, "rev-vdW-DF2": -1.18, "RPBE": -0.41}, "agreement": "The slab's 3 methods with dispersion agree on the sign, and span 0.33 eV, or 24% of r²SCAN+rVV10's value. RPBE, without dispersion, has the same sign as r²SCAN+rVV10.", "zero_point_term_to_add_eV": {"r²SCAN+rVV10": 0.03}}, {"quantity": "reaction energy", "definition": "The energy of the path's end less that of the reactants apart. It's negative where the step releases energy. The product is the minimum in which this path ends, and may not be the lowest.", "eV": {"r²SCAN+rVV10": -1.8, "HSE06-D3(BJ)": -1.95, "rev-vdW-DF2": -1.66, "RPBE": -0.82}, "agreement": "The slab's 3 methods with dispersion agree on the sign, and span 0.29 eV, or 16% of r²SCAN+rVV10's value. RPBE, without dispersion, has the same sign as r²SCAN+rVV10.", "zero_point_term_to_add_eV": {"r²SCAN+rVV10": 0.05}}], "notes": ["rev-vdW-DF2's values are less sure, since the program warned of the adsorbed complex (changed order).", "RPBE's values are less sure, since the program warned of the adsorbed complex (changed order)."], "states": {"about": "All of these are r²SCAN+rVV10's, unless a key names another method. An atom's number is its place in the cell, and a bonded neighbour is any atom within about 1.3 times the sum of the covalent radii, which at a saddle can be a mere contact. Energies count from the surface before the step, with any arriving gas far away. Stiff vibrations are the harmonic ones above 1300 cm⁻¹, of the atoms around the reacting bonds alone. Bader's charges are left out where their basins were doubtful, and on a slab with covalent bonds between like atoms, where their signs can mislead. Löwdin's are on another scale, and are too positive by the electrons that their orbitals miss, as their mean shows. Atoms' moments are Hirshfeld's. A slab's gap and edges are those of the whole thin slab at its k-points, surface states and underside included, so they aren't the material's own. Those points omit Γ, so they can overstate even the slab's gap, and serve only to compare states. Where a molecule has no bound empty level, its LUMO is a state of its box. The dipole is the whole cell's, and is positive where its positive end is on top.", "in_order": [{"state": "the surface before the step", "is": "a minimum", "stiff_vibrations_per_cm": [2158, 2165], "bonded_neighbours_Å": {"Si27": "Si59 2.32, Si3 2.34, Si58 2.35", "Si28": "Si59 2.32, Si4 2.34, Si60 2.35"}, "loewdin_charges_e": {"Si27": 0.01, "Si28": 0.01, "mean of all atoms": 0.04}, "moments_muB": {"cell": -2.0, "Si27": -0.59, "Si28": -0.59}, "gap_eV": {"r²SCAN+rVV10": 1.11, "HSE06-D3(BJ)": 1.45}, "band_edges_from_the_vacuum_eV": {"r²SCAN+rVV10": {"highest_filled": -5.06, "lowest_empty": -3.95}, "HSE06-D3(BJ)": {"highest_filled": -5.25, "lowest_empty": -3.8}}, "dipole_e_Å": 0.43}, {"state": "the arriving gas", "is": "a molecule of GeCl₂", "bonded_neighbours_Å": {"Ge303": "Cl304 2.18, Cl305 2.18"}, "loewdin_charges_e": {"Ge303": 0.61, "mean of all atoms": 0.05}, "homo_lumo_gap_eV": {"r²SCAN+rVV10": 3.62, "HSE06-D3(BJ)": 4.37}}, {"state": "the adsorbed complex", "is": "a minimum off the path, the lowest that was found with the gas whole, which may lie at another site", "energy_eV": -1.35, "lengths_Å": {"Ge303–Si28": 2.45, "Ge303–H292": 2.61}, "stiff_vibrations_per_cm": [2170, 2186], "bonded_neighbours_Å": {"Si28": "Si59 2.33, Si60 2.35, Si4 2.35, Ge303 2.45", "H292": "Si24 1.50", "Ge303": "Cl304 2.20, Cl305 2.21, Si28 2.45"}, "loewdin_charges_e": {"Si28": 0.04, "H292": -0.05, "Ge303": 0.48, "mean of all atoms": 0.04}, "moments_muB": {"cell": -2.0, "Si27": -0.58, "Ge303": -0.41, "Si28": -0.17}, "gap_eV": {"r²SCAN+rVV10": 0.78, "HSE06-D3(BJ)": 1.14}, "dipole_e_Å": 0.03}, {"state": "the path's start", "is": "no minimum, but the point from which DFT's free relaxation began, as the potential's search placed it", "energy_eV": -0.29, "lengths_Å": {"Ge303–Si27": 4.23, "Ge303–Si28": 4.17}}, {"state": "the path's end", "is": "a minimum", "energy_eV": -1.8, "lengths_Å": {"Ge303–Si27": 2.55, "Ge303–Si28": 2.55}, "stiff_vibrations_per_cm": [2189, 2194], "bonded_neighbours_Å": {"Si27": "Si59 2.33, Si3 2.36, Si58 2.43, Ge303 2.55", "Si28": "Si59 2.33, Si4 2.36, Si60 2.43, Ge303 2.55", "Ge303": "Cl304 2.18, Cl305 2.20, Si27 2.55, Si28 2.55"}, "loewdin_charges_e": {"Si27": 0.01, "Si28": 0.01, "Ge303": 0.51, "mean of all atoms": 0.04}, "gap_eV": {"r²SCAN+rVV10": 1.68, "HSE06-D3(BJ)": 2.15}, "dipole_e_Å": 0.04}]}, "structures": {"about": "Positions in Å of the reacting groups and the atoms that hold them, with the vacuum along +z. The slab is periodic in its plane, so two bonded atoms may be printed a cell apart. The minima and saddles are r²SCAN+rVV10's.", "the path's start": "Si3 8.40 15.39 15.02; Si4 10.81 15.39 15.02; Si27 7.76 13.53 13.75; Si28 11.46 13.53 13.76; Si58 5.76 13.47 12.50; Si59 9.61 13.37 12.35; Si60 13.45 13.47 12.51; Ge303 9.67 11.91 17.16; Cl304 10.09 10.08 18.30; Cl305 9.73 13.36 18.80", "the path's end": "Si3 8.40 15.51 14.98; Si4 10.82 15.51 14.98; Si27 7.89 13.51 13.84; Si28 11.33 13.51 13.84; Si58 5.81 13.41 12.60; Si59 9.61 13.48 12.28; Si60 13.41 13.41 12.60; Ge303 9.61 12.37 15.34; Cl304 9.61 10.36 16.19; Cl305 9.61 13.37 17.31"}, "notes_on_the_results": {"doubts": ["The total spin changes between the path's start and the path's end. The crossing between the spin states wasn't calculated, and may lie higher or slow the step."]}, "run_times": ["relaxations with the learned potential PET-MAD and D3(BJ) (302 atoms): 51 s on 8 vCPUs (AMD EPYC).", "r²SCAN+rVV10 relaxation in our DFT code, with the learned potential PET-MAD choosing the steps, 2 runs (302 atoms): 612 to 679 s each on 16 vCPUs (AMD EPYC).", "a run of our DFT code that needed more memory, 5 runs (302 atoms): 257 to 816 s each on 16 vCPUs (AMD EPYC, Intel Xeon).", "r²SCAN+rVV10 single point in our DFT code, with a search for lower electronic states, 7 runs (302 to 305 atoms): 292 to 882 s each on 32 vCPUs (AMD EPYC, Intel Xeon).", "r²SCAN+rVV10 single point in our DFT code, with a search for lower electronic states (302 atoms): 1,069 s on 16 vCPUs (AMD EPYC).", "search for the step's paths with the learned potential PET-MAD and D3(BJ) (305 atoms): 2,245 s on 16 vCPUs (Intel Xeon).", "r²SCAN+rVV10 relaxation in our DFT code, with the learned potential PET-MAD choosing the steps, 4 runs (302 to 305 atoms): 663 to 948 s each on 32 vCPUs (AMD EPYC, Intel Xeon).", "r²SCAN+rVV10 relaxation of a molecule in our DFT code, with the learned potential PET-MAD choosing the steps (3 atoms): 22 s on 8 vCPUs (Intel Xeon).", "r²SCAN+rVV10 single point of a molecule in our DFT code, with a search for lower electronic states (3 atoms): 21 s on 8 vCPUs (AMD EPYC).", "r²SCAN+rVV10 search for saddles and their ends in our DFT code, with the learned potential PET-MAD choosing the steps (305 atoms): 1,400 s on 32 vCPUs (AMD EPYC).", "rev-vdW-DF2 single point of a molecule in our DFT code, with a search for lower electronic states (3 atoms): 19 s on 8 vCPUs (AMD EPYC).", "RPBE single point of a molecule in our DFT code, with a search for lower electronic states (3 atoms): 12 s on 8 vCPUs (AMD EPYC).", "HSE06-D3(BJ) single point of a molecule in our DFT code, with a search for lower electronic states (3 atoms): 21 s on 8 vCPUs (AMD EPYC).", "rev-vdW-DF2 single point in our DFT code, with a search for lower electronic states (302 atoms): 524 s on 32 vCPUs (AMD EPYC).", "RPBE single point in our DFT code, with a search for lower electronic states (302 atoms): 738 s on 16 vCPUs (AMD EPYC).", "HSE06-D3(BJ) single point in our DFT code, with a search for lower electronic states (302 atoms): 44 s on one H200.", "rev-vdW-DF2 single points on 2 structures in our DFT code, with a search for lower electronic states (305 atoms): 508 s on 32 vCPUs (AMD EPYC).", "RPBE single points on 2 structures in our DFT code, with a search for lower electronic states (305 atoms): 611 s on 32 vCPUs (AMD EPYC).", "HSE06-D3(BJ) single points on 2 structures in our DFT code, with a search for lower electronic states (305 atoms): 122 s on one H200.", "r²SCAN+rVV10 force constants by finite differences in our DFT code, 2 runs (302 to 305 atoms): 2,759 to 4,001 s each on 32 vCPUs (AMD EPYC).", "r²SCAN+rVV10 force constants by finite differences in our DFT code (305 atoms): 3,288 s on 16 vCPUs (AMD EPYC).", "r²SCAN+rVV10 force constants by finite differences in our DFT code (3 atoms): 50 s on 8 vCPUs (AMD EPYC)."]}